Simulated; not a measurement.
{"formula": "Cd3ZnSe4", "space_group": "P-43m", "property": "point defect", "of": {"defect": "Se on Zn's site"}, "method": {"name": "HSE06 supercell at one k-point, with the atoms held where r²SCAN+rVV10 left them after a search in PBEsol, and corrected for its size", "program": "VASP 6.6.1, with our DFT code for the band gap and the permittivities, and pydefect 0.10.1 for the correction", "known_error": "This sort of defect wasn't checked systematically, but donors' levels deeper than 0.1 eV were 0.3 eV from measured ones on average, and anion vacancies' 0.5 eV."}, "notes": ["Charges from +4 to −2 were calculated, in a supercell of 48 atoms whose images lie 10.4 Å apart. There, at one mean-value k-point, away from Γ, VASP relaxed 25 defect structures with PBEsol, and then, with r²SCAN+rVV10, the best at each charge that the defect held. A relaxation stops, often at its first step in the second functional, once it is predicted to gain under 4 meV more in the first or 8 meV in the second, and that gain is counted. One that runs out of steps may have up to 50 meV left. The size correction (after Kumagai and Oba) uses a static permittivity of 9.8.", "Only the nearest neighbours are listed, so longer bonds may be left out.", "The remaining notes are on the crystal's structure and ground state.", "The gap in r²SCAN+rVV10 is typically 20 to 30% too narrow, by our tests."], "caution": "Some of these results are doubtful; see the notes after them.", "structure": {"cell": {"a": 5.984}, "sites": [["Cd", "3c", 0, 0.5, 0.5], ["Zn", "1a", 0, 0, 0], ["Se", "4e", 0.2376, 0.2376, 0.2376]], "relaxed_in": "r²SCAN+rVV10", "starting_structure": "a calculated one from the Materials Project"}, "values": {"host_band_gap_eV": 1.7, "stable_charges": [2, 1, 0], "transition_levels": [{"charges": "+2/+1", "above_valence_band_eV": 0.23, "below_conduction_band_eV": 1.47}, {"charges": "+1/0", "above_valence_band_eV": 0.47, "below_conduction_band_eV": 1.23}]}, "ground_state": {"method": "r²SCAN+rVV10", "program": "our DFT code", "energy_above_hull_meV_per_atom": 9, "magnetic_order": "none"}, "notes_on_the_results": {"notes": ["VASP then ran HSE06 on five of the defect's structures and on the perfect cell, with the atoms held. Those are the states that were stable in r²SCAN or might become so, and the hybrid hasn't tested any other charge. The valence-band top is the perfect cell's highest level, moved by r²SCAN's step from its k-point to the true top, and the gap of 1.7 eV is HSE06's by our DFT code.", "As the Fermi level rises through the gap, the defect's charge goes from +2 to +1, then 0. (+2/+1) lies 0.23 eV above the valence-band top and 1.47 eV below the conduction-band bottom. (+1/0) lies 0.47 eV above the valence-band top and 1.23 eV below the conduction-band bottom. No negative state was found to be stable in the gap (though the crossing (0/−2) lies only 0.01 eV inside the conduction band).", "Counting from the valence-band top, the study from r²SCAN+rVV10's energies, in the same gap, has (+2/+1) at 0.19 eV; (+1/0) at 0.48 eV; (0/−2) at 1.55 eV.", "At a charge of +2, it has 4 Se at 2.58 Å, where Zn had 4 Se at 2.46 Å. At a charge of +1, with one unpaired electron and 79% of the atoms' spin on two Se, it has 4 Se at 2.54 to 3.04 Å, where Zn had 4 Se at 2.46 Å, and lies 0.5 Å off the site. At a charge of 0, it has 3 Se at 2.56 to 2.60 Å, where Zn had 4 Se at 2.46 Å (of which 1 Se is now 3.37 Å away), and lies 0.9 Å off the site.", "That near the valence-band top, and at so high a charge, (+2/+1) may not lie in the gap at all, given the error of the correction for the cell's size.", "The charge +1 is stable by only 0.12 eV, which is within this method's error, so it may not be stable at all."]}, "run_times": {"this_property": ["Our DFT code, r²SCAN single point, 2 runs (8 atoms): 8 s (54 k-points) and 8 s (256 k-points) on 4 vCPUs (AMD EPYC).", "Our DFT code, r²SCAN single point with band energies, 3 runs (8 atoms): from 5 s (5×5×5 k-mesh, bands at 4 k-points) to 9 s (54 k-points, bands at 19 k-points) on 4 vCPUs (AMD EPYC), summing to 21 s.", "Our DFT code, HSE06 single point (8 atoms, 5×5×5 k-mesh): 32 s on 16 vCPUs (AMD EPYC).", "Our DFT code, r²SCAN DFPT Γ-point phonons, permittivity and Born charges with their ground state (8 atoms, 108 k-points, 500-point k-mesh for the density and further k-points of its own for the field's response): 44 s on 16 vCPUs (AMD EPYC).", "pydefect, finite-size charge corrections, 27 runs: 2 to 3 s each on 4 vCPUs, summing to 63 s.", "Its runs, timed or not, include those on the perfect crystal, and the semilocal search for the defect's structures."]}}